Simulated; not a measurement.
{"formula": "Ni2TiGe", "space_group": "Fm-3m", "property": "band gap", "method": {"name": "HSE06, without phonons or spin–orbit coupling", "program": "dft", "known_error": "In our tests HSE06 closed several narrow gaps, of up to 0.3 eV, and an optical one of 0.75 eV. A zero can also be false where the real crystal has a lower symmetry."}, "values": {"band_gap_eV": 0.0}, "structure": {"cell": {"a": 5.828}, "sites": [["Ni", "8c", 0.25, 0.25, 0.25], ["Ti", "4a", 0, 0, 0], ["Ge", "4b", 0.5, 0.5, 0.5]], "relaxed_in": "r²SCAN", "starting_structure": "a calculated one from the Alexandria database"}, "ground_state": {"method": "r²SCAN", "program": "dft", "energy_above_hull_meV_per_atom": 91, "band_gap_eV": 0.0, "magnetic_order": "none"}, "run_times": {"this_property": ["HSE06 single point with band energies (4 atoms, 7×7×7 k-mesh, bands at 4 k-points): 5 s on 16 vCPUs (AMD EPYC)."]}}